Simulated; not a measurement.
{"material": "amorphous SiO₂/largely crystalline HfO₂ with an oxide layer of 75% Ge and 25% Ca", "family": "dipole layers between amorphous silica and largely crystalline hafnia", "design": {"dopant": "Ge", "codopant": "Ca", "share": 25}, "added_cations_1e14_per_cm2": {"Ca": 1.81, "Ge": 5.44}, "method": "Learned potentials made this structure. NEP89 quenched the two films, and PET-MAD relaxed them, and then, with every mass set to 25 u, melted the middle of the stack at 5000 K, held it at 3200 K for 4.5 ps, cooled it to 1400 K in 9 ps and then to 100 K, and relaxed it. r²SCAN at 500 eV (PAW, Γ point, dipole correction) then relaxed it for up to 12 steps, towards 0.12 eV/Å. Atoms tagged 0 stayed where the potentials put them, and those tagged 2 moved as one body. The undoped stacks' and crystalline oxides' values were calculated beforehand in the DFT code, with the same PAW files. A threshold shift is the vacuum step of a blank, which is the same stack with a layer of HfO₂, less this stack's.", "check_against_measurements": "This method missed its check: for six elements, differences between mean shifts were 0.32 V off, where 0.25 was allowed and predicting no change gives 0.44. That supports a large change's direction, and not its size. The other quantities are unchecked. No measured shift was compared for Ca. No measured shift was compared for Ge.", "limits": "There is no silicon channel, gate metal or fixed charge, and the layer was put at the interface by hand. The potentials have no explicit long-range electrostatics. PET-MAD's energies favour large dipoles more than r²SCAN's do, so it probably exaggerates differences between layers. The slab's free faces can set its gap. The melt's height is fixed by an assumed volume for each oxide, which the added thickness mostly repeats.", "note": "This is one small glass. Its step scatters from glass to glass by 0.6 to 1.2 V, depending on the layer, so only the mean of many is a prediction. A state's shares are as the DFT code divides it among the atoms, and another division would give other shares.", "zero_of_the_shifts": "The blank only adds HfO₂ to HfO₂, which should shift nothing, yet its vacuum step lies 0.26 ± 0.05 V from that of the stack with no layer, for an unknown cause. So the zero of these shifts is unsure by about that much, and those from the blank were mostly more negative than the measured ones. This layer's mean shift is negative from the blank and positive from the stack with no layer, so the calculation doesn't show which way it moves a threshold.", "threshold_shift_of_all_cells_V": {"mean": -0.26, "standard_error": 0.087, "cells": 128, "mean_from_the_stack_with_no_layer": 0.005}, "r2SCAN": {"vacuum_step_hafnia_less_silica_eV": -0.551, "slab_gap_eV": 3.627, "highest_filled_state_shares": {"O": 0.93, "Si": 0.0, "Hf": 0.07, "Ge": 0.0, "Ca": 0.0}, "lowest_empty_state_shares": {"O": 0.62, "Si": 0.09, "Hf": 0.06, "Ge": 0.2, "Ca": 0.03}, "threshold_shift_V": -1.067, "largest_force_left_eV_per_angstrom": 0.493, "dopants": {"Ca": {"effective_coordination_number": 4.71, "oxygen_bond_angstrom": 2.37, "share_of_its_oxygens_on_Si": 0.18, "share_of_its_oxygens_on_Hf": 0.64}, "Ge": {"effective_coordination_number": 4.24, "oxygen_bond_angstrom": 1.781, "share_of_its_oxygens_on_Si": 0.27, "share_of_its_oxygens_on_Hf": 0.59}}, "Si_O_Si_bridges": 43, "oxygens_on_one_Si": 10, "O_O_bonds": 0}, "structure_from_the_learned_potentials": {"cell_angstrom": [10.5, 10.5, 29.0], "elements": "O O O O O O Si Si O Si Si O Si Si O O O Si O O O O O Si O Si O O O O O O Si O O Si Si Si O Si O O O O Si O O O Si O O Si Si Si O Si O O O Si O Si O O O Si O O O Si O O O Hf O Hf O O Hf O O O O O Hf Hf O O O O O O Hf O Hf O O O O Hf O O O O O O Hf Hf Hf Hf O O Hf O O O Hf Hf O O O Hf O O O Hf Hf Hf O Hf O O O Hf Hf O O Hf O O O O O Hf Ge Ge O O O O O Ge O O O Ge Ca O O Ge Ca Ge O O O O", "tags": "0100101101011100000011111000011001011101100101010000111000100011111111112112211222121222121121121111222111121211222221222121222221211211121121111111111111111111111111", "positions_angstrom": [[6.141, 8.973, 7.401], [7.893, 3.315, 10.843], [9.391, 1.949, 9.161], [10.166, 5.298, 6.355], [1.134, 7.697, 9.888], [6.963, 2.756, 8.513], [8.314, 3.203, 9.293], [7.196, 0.986, 13.798], [1.742, 6.793, 5.583], [4.812, 8.738, 10.469], [8.683, 5.002, 6.961], [8.679, 10.476, 11.141], [7.702, 3.687, 12.418], [4.278, 0.33, 13.958], [5.403, 3.307, 6.555], [3.148, 7.397, 7.759], [1.824, 9.548, 8.084], [3.17, 6.574, 6.355], [3.683, 3.306, 8.533], [4.172, 9.455, 9.15], [5.339, 6.831, 13.513], [9.89, 3.317, 14.61], [9.756, 6.097, 10.447], [3.17, 4.0, 10.029], [5.262, 7.331, 9.923], [0.199, 6.823, 6.105], [8.494, 9.266, 6.677], [4.538, 7.1, 5.626], [6.724, 8.22, 5.105], [2.895, 2.828, 11.108], [3.386, 3.25, 13.82], [7.877, 6.436, 6.739], [0.592, 8.653, 8.671], [1.184, 6.227, 12.158], [10.077, 9.801, 9.154], [9.026, 0.401, 9.611], [0.89, 6.232, 10.564], [7.633, 9.372, 11.713], [7.638, 0.006, 8.915], [8.396, 6.222, 11.309], [4.55, 9.238, 14.037], [3.407, 5.007, 6.606], [8.854, 4.558, 8.534], [1.848, 5.032, 9.927], [5.357, 8.448, 6.044], [0.547, 6.002, 15.106], [4.016, 9.436, 6.386], [3.169, 0.802, 12.876], [8.147, 7.855, 5.895], [7.968, 3.675, 6.275], [6.979, 1.038, 6.568], [7.304, 10.127, 7.388], [2.664, 2.367, 12.658], [5.542, 5.783, 9.957], [7.559, 9.918, 13.264], [4.506, 4.257, 7.522], [0.11, 7.644, 7.507], [5.345, 5.358, 8.435], [8.571, 5.117, 12.527], [3.329, 9.028, 7.834], [9.567, 7.525, 5.127], [6.842, 2.643, 6.903], [7.065, 5.735, 10.512], [7.961, 2.21, 13.072], [6.141, 9.482, 11.074], [0.42, 2.116, 14.387], [4.41, 4.876, 10.692], [5.612, 1.128, 13.502], [8.148, 7.8, 11.781], [4.103, 7.876, 13.282], [0.048, 8.414, 13.704], [10.167, 0.64, 14.389], [10.335, 3.765, 23.893], [1.457, 1.193, 19.615], [10.32, 7.917, 19.605], [10.333, 10.455, 22.367], [5.084, 9.337, 22.08], [6.882, 5.755, 20.248], [4.922, 6.297, 19.779], [5.083, 6.615, 21.881], [5.084, 4.085, 22.071], [6.832, 3.766, 23.89], [1.131, 10.26, 18.009], [8.583, 9.34, 22.074], [4.478, 2.347, 19.003], [6.833, 5.204, 22.361], [10.336, 6.571, 23.832], [10.331, 1.322, 23.844], [5.193, 2.577, 17.028], [1.582, 9.335, 22.076], [10.484, 5.344, 20.14], [3.134, 5.509, 20.276], [1.583, 7.863, 23.464], [3.289, 0.149, 20.166], [6.442, 4.436, 17.44], [8.584, 4.09, 22.078], [7.639, 3.466, 16.197], [5.673, 8.453, 19.436], [8.248, 5.37, 17.917], [3.437, 2.873, 15.816], [5.091, 1.364, 21.883], [8.583, 6.617, 21.878], [3.33, 9.011, 23.895], [7.159, 0.226, 20.332], [3.383, 8.0, 19.816], [9.686, 9.013, 16.284], [6.742, 1.043, 17.194], [1.583, 2.616, 23.469], [8.746, 6.338, 19.608], [5.083, 7.864, 23.467], [2.723, 4.146, 17.116], [10.195, 0.109, 20.155], [10.336, 5.202, 22.361], [3.334, 6.568, 23.836], [1.588, 6.612, 21.878], [10.332, 9.012, 23.891], [3.333, 10.449, 22.366], [9.803, 9.441, 18.348], [6.833, 6.572, 23.835], [6.834, 9.013, 23.893], [8.584, 1.37, 21.883], [1.265, 4.202, 18.658], [1.585, 4.083, 22.074], [5.043, 4.324, 18.975], [3.335, 3.762, 23.892], [3.334, 5.201, 22.362], [8.583, 7.867, 23.463], [5.085, 2.618, 23.465], [3.336, 1.32, 23.836], [8.458, 1.535, 19.818], [1.58, 1.363, 21.886], [8.175, 8.01, 18.487], [2.871, 1.479, 17.746], [6.834, 10.455, 22.368], [9.253, 4.638, 15.903], [7.026, 2.571, 18.749], [10.496, 4.072, 17.227], [8.584, 2.617, 23.47], [7.534, 6.066, 15.114], [2.659, 2.886, 19.69], [6.838, 1.323, 23.844], [3.928, 0.755, 15.506], [0.04, 2.569, 19.4], [1.635, 7.071, 19.896], [2.633, 10.471, 16.795], [4.222, 9.514, 19.14], [3.585, 9.152, 17.5], [5.25, 0.452, 18.522], [2.789, 7.242, 14.042], [1.583, 6.223, 18.159], [8.54, 0.498, 18.024], [6.518, 8.122, 17.929], [1.591, 2.026, 15.5], [5.684, 6.554, 17.744], [7.42, 0.829, 15.356], [6.063, 5.408, 14.355], [7.804, 8.385, 14.998], [6.298, 4.185, 13.102], [6.55, 9.301, 16.687], [0.228, 9.62, 15.001], [2.746, 6.225, 16.288], [1.027, 6.924, 13.735], [1.895, 9.56, 15.467], [5.032, 4.833, 15.664], [3.839, 8.352, 11.742], [1.061, 2.337, 12.895]]}, "structure_after_r2SCAN": {"cell_angstrom": [10.5, 10.5, 29.0], "elements": "O O O O O O Si Si O Si Si O Si Si O O O Si O O O O O Si O Si O O O O O O Si O O Si Si Si O Si O O O O Si O O O Si O O Si Si Si O Si O O O Si O Si O O O Si O O O Si O O O Hf O Hf O O Hf O O O O O Hf Hf O O O O O O Hf O Hf O O O O Hf O O O O O O Hf Hf Hf Hf O O Hf O O O Hf Hf O O O Hf O O O Hf Hf Hf O Hf O O O Hf Hf O O Hf O O O O O Hf Ge Ge O O O O O Ge O O O Ge Ca O O Ge Ca Ge O O O O", "tags": "0100101101011100000011111000011001011101100101010000111000100011111111112112211222121222121121121111222111121211222221222121222221211211121121111111111111111111111111", "positions_angstrom": [[6.141, 8.973, 7.401], [7.845, 3.434, 10.789], [9.391, 1.949, 9.161], [10.166, 5.298, 6.355], [1.179, 7.73, 9.874], [6.963, 2.756, 8.513], [8.314, 3.207, 9.283], [7.212, 1.081, 13.688], [1.742, 6.793, 5.583], [4.777, 8.765, 10.497], [8.683, 5.002, 6.961], [8.678, 10.503, 11.136], [7.712, 3.772, 12.375], [4.295, 0.517, 13.946], [5.403, 3.307, 6.555], [3.148, 7.397, 7.759], [1.824, 9.548, 8.084], [3.17, 6.574, 6.355], [3.683, 3.306, 8.533], [4.172, 9.455, 9.15], [5.248, 6.976, 13.4], [9.851, 3.587, 14.593], [9.799, 6.154, 10.431], [3.206, 4.015, 10.029], [5.085, 7.299, 9.994], [0.199, 6.823, 6.105], [8.494, 9.266, 6.677], [4.538, 7.1, 5.626], [6.724, 8.22, 5.105], [2.921, 2.836, 11.071], [3.525, 3.483, 13.733], [7.877, 6.436, 6.739], [0.592, 8.653, 8.671], [1.218, 6.412, 12.178], [10.077, 9.801, 9.154], [9.028, 0.402, 9.609], [0.933, 6.29, 10.588], [7.647, 9.402, 11.743], [7.638, 0.006, 8.915], [8.432, 6.286, 11.285], [4.461, 9.405, 14.073], [3.407, 5.007, 6.606], [8.854, 4.558, 8.534], [1.901, 5.088, 9.978], [5.357, 8.448, 6.044], [-0.161, 6.514, 14.799], [4.016, 9.436, 6.386], [3.119, 0.988, 12.938], [8.147, 7.855, 5.895], [7.968, 3.675, 6.275], [6.979, 1.038, 6.568], [7.304, 10.127, 7.388], [2.714, 2.567, 12.666], [5.548, 5.795, 9.961], [7.607, 9.99, 13.28], [4.506, 4.257, 7.522], [0.11, 7.644, 7.507], [5.345, 5.358, 8.435], [8.593, 5.178, 12.484], [3.329, 9.028, 7.834], [9.567, 7.525, 5.127], [6.842, 2.643, 6.903], [7.093, 5.889, 10.455], [8.0, 2.284, 12.943], [6.164, 9.435, 11.074], [0.48, 2.484, 14.375], [4.476, 4.831, 10.7], [5.644, 1.159, 13.309], [8.22, 7.848, 11.844], [4.025, 8.057, 13.297], [0.255, 8.865, 13.579], [10.269, 0.997, 14.346], [10.529, 4.345, 23.752], [1.651, 1.726, 19.452], [10.489, 8.439, 19.478], [10.527, 11.035, 22.227], [5.278, 9.917, 21.94], [7.071, 6.277, 20.107], [5.105, 6.827, 19.691], [5.277, 7.195, 21.741], [5.278, 4.665, 21.931], [7.025, 4.346, 23.75], [1.314, 10.7, 17.92], [8.777, 9.92, 21.934], [4.709, 2.75, 19.031], [7.027, 5.784, 22.221], [10.53, 7.151, 23.692], [10.525, 1.902, 23.704], [5.275, 3.079, 17.04], [1.776, 9.915, 21.935], [10.693, 5.899, 19.973], [3.294, 6.074, 20.14], [1.776, 8.443, 23.324], [3.586, 0.755, 20.008], [6.508, 4.892, 17.429], [8.778, 4.67, 21.938], [7.703, 3.649, 16.326], [5.905, 8.891, 19.207], [8.332, 5.837, 17.775], [3.54, 3.288, 15.769], [5.285, 1.944, 21.743], [8.777, 7.198, 21.738], [3.524, 9.591, 23.754], [7.336, 0.752, 20.212], [3.604, 8.585, 19.788], [9.937, 9.398, 16.23], [6.977, 1.769, 17.011], [1.777, 3.196, 23.329], [8.93, 6.853, 19.463], [5.277, 8.444, 23.327], [2.822, 4.678, 16.925], [10.369, 0.656, 20.02], [10.53, 5.782, 22.221], [3.528, 7.149, 23.696], [1.782, 7.192, 21.738], [10.526, 9.593, 23.751], [3.527, 11.03, 22.226], [9.939, 9.95, 18.237], [7.027, 7.152, 23.695], [7.028, 9.594, 23.753], [8.778, 1.95, 21.743], [1.481, 4.762, 18.502], [1.779, 4.663, 21.934], [5.171, 4.811, 18.942], [3.529, 4.343, 23.751], [3.528, 5.781, 22.221], [8.776, 8.448, 23.323], [5.279, 3.198, 23.325], [3.53, 1.901, 23.696], [8.627, 2.056, 19.693], [1.773, 1.943, 21.746], [8.34, 8.464, 18.33], [3.034, 1.924, 17.652], [7.028, 11.036, 22.228], [9.282, 4.976, 15.827], [7.119, 3.129, 18.796], [10.657, 4.686, 17.11], [8.778, 3.197, 23.33], [7.476, 6.18, 15.054], [2.861, 3.411, 19.531], [7.032, 1.903, 23.703], [4.088, 1.133, 15.455], [0.26, 3.091, 19.2], [1.844, 7.657, 19.748], [2.814, 10.881, 16.737], [4.498, 10.027, 19.011], [3.785, 9.572, 17.42], [5.516, 0.904, 18.307], [2.727, 7.402, 14.12], [1.891, 6.806, 18.011], [8.686, 1.024, 17.887], [6.69, 8.504, 17.661], [1.664, 2.459, 15.471], [5.725, 6.953, 17.594], [7.445, 1.193, 15.234], [6.035, 5.592, 14.225], [8.286, 8.36, 14.896], [6.322, 4.294, 13.07], [6.765, 9.394, 16.236], [0.437, 10.024, 14.924], [3.481, 6.803, 16.456], [0.96, 7.237, 13.688], [2.096, 9.978, 15.382], [5.027, 5.111, 15.571], [3.744, 8.541, 11.763], [1.118, 2.728, 12.89]]}, "run_times": ["melt and quench of 2 cells with the learned potential PET-MAD, 64 runs (166 atoms): 2,285 to 4,811 s each on 4 vCPUs (AMD EPYC, Intel Xeon).", "r²SCAN relaxation, 128 runs (166 atoms): 95 to 694 s each on 16 vCPUs (AMD EPYC, Intel Xeon).", "HSE06 single point, 4 runs (166 atoms): 393 to 558 s each on 16 vCPUs (AMD EPYC)."]}